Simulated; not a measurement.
{"formula": "SrSO4", "space_group": "Pnma", "property": "effective masses", "method": {"name": "r²SCAN without spin–orbit coupling or phonons, as the bare bands' conductivity masses, averaged over each edge's carriers at 300 K", "program": "The DFT code and BoltzTraP2 26.3.1", "known_error": "We have no test on bands as narrow as its holes', whose masses depend strongly on the functional, and whose real carriers often hop as small polarons, while in our tests the electrons' masses of 12 semiconductors were 8% off HSE06's."}, "notes": ["A carrier's mass is the harmonic mean over directions.", "The distance to the next band is the least at one k-point, among the states within 0.1 eV of the edge.", "Coordinates of k are in the reciprocal axes of the conventional cell.", "The remaining notes are on the crystal's structure and ground state.", "A crystal with this formula and space group has been made, but this one began from another, predicted structure, and needn't have the same arrangement of atoms.", "The gap in r²SCAN is typically 20 to 30% too narrow, by our tests."], "values": {"electron_mass_mₑ": 0.5, "electron_masses_by_direction_mₑ": {"along a": 0.48, "along b": 0.51, "along c": 0.51}, "electron_density_of_states_mass_mₑ": 0.5, "effective_density_of_conduction_states_at_300_K_per_cm3": 8.8e+18, "conduction_bottom_at": "Γ", "distance_to_the_next_conduction_band_eV": 0.65, "hole_mass_mₑ": 5.5, "hole_masses_by_direction_mₑ": {"along c": 2.1, "along a": 27, "along b": 28}, "hole_density_of_states_mass_mₑ": 11, "effective_density_of_valence_states_at_300_K_per_cm3": 9.2e+20, "valence_top_at": "zone-boundary point k = (0, 0.5, 0.5)", "distance_to_the_next_valence_band_eV": 0.0}, "structure": {"cell": {"a": 13.974, "b": 5.2, "c": 4.634}, "sites": [["Sr", "4c", 0.0959, 0.25, 0.2171], ["S", "4c", 0.3671, 0.25, 0.1497], ["O", "4c", 0.2705, 0.25, 0.2669], ["O", "4c", 0.3679, 0.25, 0.831], ["O", "8d", 0.0783, 0.5181, 0.7473]], "relaxed_in": "r²SCAN", "starting_structure": "a calculated one from the Alexandria database"}, "ground_state": {"method": "r²SCAN", "program": "dft", "energy_above_hull_meV_per_atom": 43, "magnetic_order": "none"}, "notes_on_the_results": {"notes": ["Two bands meet at the valence top, to within 5 meV.", "The remaining notes are on the crystal's structure and ground state.", "The crystal lies 43 meV per atom above another structure of this formula, one built by analogy with a form of SrSeO₄, in space group P2_1/c."]}, "run_times": {"this_property": ["r²SCAN single point with band energies, 6 runs (24 atoms, 32 k-points): from 7 s (bands at 26 k-points) to 26 s (bands at 320 k-points) on 16 vCPUs (AMD EPYC), summing to 95 s.", "BoltzTraP2, band interpolation and Boltzmann transport (24 atoms, 12 bands, 436 irreducible k-points): 14 s on 4 vCPUs (AMD EPYC).", "Together these used 26 vCPU-minutes."]}}